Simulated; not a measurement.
{"formula": "Hg4TeSeS2", "space_group": "I-42m", "property": "lattice thermal conductivity", "of": {"temperature_K": 300}, "method": {"name": "harmonic phonons by finite displacements in r²SCAN+rVV10", "program": "Our DFT code for the forces and phonopy 4.13 for the interpolation, with our own scripts for the force constants and sums", "known_error": "In our tests of r²SCAN, 11 of 136 crystals with a measured structure had an imaginary mode, and in 7 crystals whose lowest mode was at 20i to 73i cm⁻¹, VASP's lay within 9 cm⁻¹ of it."}, "notes": ["The electrons are smeared by 0.15 eV, which weakens any anomaly that comes from the Fermi surface.", "In a metal an imaginary mode can depend on the functional: in our test on a compound without moments, one of about 70i cm⁻¹ in r²SCAN was a real 75 in PBEsol.", "The k-points can move a metal's low modes far: in our tests a denser mesh raised one by half in one metal, and made a large imaginary one real in another.", "Wavevectors q are in the reciprocal axes of the conventional cell.", "The values leave out spin–orbit coupling."], "caution": "The crystal's structure or ground state is in some doubt; see the notes after the results.", "structure": {"cell": {"a": 6.117, "c": 12.222}, "sites": [["Hg", "8i", 0.2406, 0.2406, 0.3649], ["Te", "2a", 0, 0, 0], ["Se", "2b", 0, 0, 0.5], ["S", "4d", 0, 0.5, 0.25]], "relaxed_in": "r²SCAN+rVV10", "starting_structure": "a calculated one from the Alexandria database"}, "values": {"conductivity_W_per_m_K": null}, "ground_state": {"method": "r²SCAN+rVV10", "program": "our DFT code", "energy_above_hull_meV_per_atom": 45, "magnetic_order": "none"}, "notes_on_the_results": {"notes": ["No conductivity was calculated, since the Boltzmann equation needs every phonon to be real.", "There are imaginary modes at 1 of the 4 wavevectors that were calculated. The lowest calculated mode is 10i cm⁻¹ at the zone-boundary point q = (0, 0, 1). It has 94% of its kinetic energy on Hg, and moves the atoms mostly perpendicular to c. Hg moves furthest. So the crystal, as calculated, would probably distort at 0 K, unless zero-point motion prevents it. Heat can make such a structure stable, which harmonic phonons can't show.", "The remaining notes are on the crystal's structure and ground state.", "The ground state's bands, in r²SCAN+rVV10, touch or overlap only slightly, and that functional can close a real gap."]}, "run_times": {"this_property": ["Our DFT code, r²SCAN+rVV10 single point (8 atoms, 8×8×8 k-mesh): 40 s on 4 vCPUs (AMD EPYC).", "Our DFT code, r²SCAN+rVV10 single point, 61 runs: from 25 s (8 atoms, 1,024 k-points) to 2.7 min (16 atoms, 512 k-points) on 16 vCPUs, summing to 82 min.", "phonopy, phonon spectrum and thermal properties from given force constants (8 atoms): 1 s on 4 vCPUs (Intel Xeon).", "phonopy, phonon density of states from given force constants (8 atoms): 1 s on 4 vCPUs (Intel Xeon).", "Together these used 22 vCPU-hours."]}}